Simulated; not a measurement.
{"formula": "C8H12CuN4O6V2", "space_group": "P2_1/c", "property": "magnetic ground state among collinear orders", "method": {"name": "r²SCAN+rVV10", "program": "dft", "known_error": "On insulators without a U in our tests, it told rightly whether a magnet has a net moment or is an antiferromagnet in 124 of 135, missed measured ordered moments by 0.4 μB on average, and gave an order to 9 of 22 that really have none. Its competing phases and elements may have used any of our builds. Put on one zero, their energies agreed within 0.13 meV per atom in nine of ten, but about one magnetic run in fifty ended in another state."}, "notes": ["The moments are spins alone, and a site's is that within a sphere whose radius is about 0.4 of its atom's shortest bond.", "A label such as O1 counts that element's sites, in the structure's order.", "r²SCAN binds monovalent Cu in oxides too weakly against divalent Cu and the metal, by about 0.1 eV for each Cu atom in our test against measurement. So it makes Cu₂O unstable against CuO and Cu, though the real one is stable.", "Without a U, the gap in r²SCAN+rVV10 of a compound with moments on an open d shell can be several times too narrow."], "caution": "Some of these results are doubtful; see the notes after them.", "structure": {"cell": {"a": 9.367, "b": 5.271, "c": 15.109, "beta": 120.1}, "sites": [["Cu", "2a", 0, 0, 0], ["V", "4e", 0.3782, 0.0462, 0.2251], ["C", "4e", 0.0401, 0.6437, 0.8544], ["C", "4e", 0.0471, 0.5554, 0.1384], ["C", "4e", 0.2063, 0.0979, 0.4838], ["C", "4e", 0.3393, 0.7271, 0.4524], ["O", "4e", 0.2236, 0.5223, 0.6073], ["O", "4e", 0.311, 0.1722, 0.2944], ["O", "4e", 0.4864, 0.7384, 0.7884], ["N", "4e", 0.0579, 0.2057, 0.4428], ["N", "4e", 0.1999, 0.6128, 0.9324], ["H", "4e", -0.0025, 0.2005, 0.1988], ["H", "4e", 0.1768, 0.595, 0.1848], ["H", "4e", 0.2981, 0.5307, 0.4366], ["H", "4e", 0.3173, 0.1644, 0.5499], ["H", "4e", 0.3869, 0.7176, 0.9026], ["H", "4e", 0.4349, 0.7466, 0.5324]], "relaxed_in": "r²SCAN+rVV10", "starting_structure": "a measured one from the Crystallography Open Database"}, "values": {"magnetic_order": "ferromagnetic", "kind_of_order_is_decided_in_this_method": false, "net_moment_μB_per_formula_unit": 1.0, "magnetisation_T": 0.036, "site_moments_μB": {"Cu": 0.66, "O1": 0.06, "N1": 0.05}}, "ground_state": {"method": "r²SCAN+rVV10", "program": "dft", "energy_above_hull_meV_per_atom": 177}, "notes_on_the_results": {"notes": ["The lowest orders that were compared lie within 1 meV per magnetic atom of each other, so in this method the crystal would order only below about 10 K, if at all, unless other pairs of spins couple more strongly.", "The magnetic order is undecided, since the lowest states are too close to rank with confidence. One of them has opposed spins and no net moment, and the values are for another.", "This is the lowest state found from seven collinear starts. The gap depends on the order: in r²SCAN+rVV10 and on the same k-points, another state, with opposed spins and no net moment, has a gap that is 0.06 eV wider."]}}